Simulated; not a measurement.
{"formula": "PtZnGa", "space_group": "Cm", "property": "plasma frequency and Fermi velocity", "method": {"name": "r²SCAN", "program": "The DFT code and BoltzTraP2 26.3.1", "known_error": "In our tests on 28 metals, its plasma frequencies missed the measured ones by 13% in the median and were mostly too high, most of all in the magnets Fe and FeSn, at 1.7 and 2.6 times the measured."}, "notes": ["BoltzTraP2 interpolated the bands from 1514 irreducible k-points. The sums over the Fermi surface are at 300 K, without spin–orbit coupling. The plasma frequency is Drude's, unscreened. All electrons are taken to have one mean free path λ, which isn't calculated. Correlations that make electrons heavier are left out."], "values": {"plasma_frequency_eV": 7.24, "rms_fermi_velocity_1e5_m_per_s": 9.8, "resistivity_times_mean_free_path_1e-16_ohm_m2": 9.74, "lowest_plasma_frequency_eV": 6.29, "highest_plasma_frequency_eV": 7.89, "resistivity_times_mean_free_path_along_best_axis_1e-16_ohm_m2": 8.56, "resistivity_times_mean_free_path_along_worst_axis_1e-16_ohm_m2": 11.9}, "structure": {"cell": {"a": 7.422, "b": 4.269, "c": 7.293, "beta": 119.22}, "sites": [["Pt", "2a", 0, 0, 0], ["Pt", "2a", 0.4217, 0, 0.4667], ["Zn", "2a", 0.0447, 0, 0.377], ["Zn", "2a", 0.6027, 0, 0.8669], ["Ga", "2a", 0.3759, 0, 0.0923], ["Ga", "2a", 0.8186, 0, 0.6024]], "relaxed_in": "r²SCAN", "starting_structure": "a calculated one from the Alexandria database"}, "ground_state": {"method": "r²SCAN", "program": "dft", "energy_above_hull_meV_per_atom": 43, "magnetic_order": "none"}, "notes_on_the_results": {"notes": ["The plasma frequency is 7.89 eV along b, 7.45 at 16° from a and 6.29 at 16° from the normal to the ab plane, with a root mean square of 7.24. On their own k-mesh, these sums have 0.35 states per eV and atom at the Fermi level.", "The resistivity times λ is 8.56 × 10⁻¹⁶ Ω m² along b, 9.35 at 12° from a and 11.9 at 12° from the normal to the ab plane, with a harmonic mean of 9.74.", "The remaining notes are on the crystal's structure and ground state.", "Another structure of this formula, one from Alexandria in space group P4_2/mmc, lies 8 meV per atom below the crystal."]}, "run_times": {"this_property": ["r²SCAN single point with band energies (6 atoms, 486 k-points, bands at 202 k-points): 54 s on 4 vCPUs (Intel Xeon).", "r²SCAN single point with band energies, 4 runs (6 atoms, 486 k-points): from 13 s (bands at 320 k-points) to 42 s (bands at 1,514 k-points) on 16 vCPUs (Intel Xeon), summing to 94 s.", "BoltzTraP2, band interpolation and Boltzmann transport, 3 runs (6 atoms, 5 bands): from 9 s (202 irreducible k-points) to 13 s (1,514 irreducible k-points) on 4 vCPUs (AMD EPYC), summing to 31 s.", "Together these used 31 vCPU-minutes."]}}